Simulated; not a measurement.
{"formula": "Ga2Se3", "space_group": "Cc", "property": "point defect", "of": {"defect": "O on Se's site", "site": ["Se", "4a", 0.1342, 0.4146, 0.3631]}, "method": {"name": "r²SCAN supercell at one k-point, searched from several starting structures in PBEsol, corrected for its size, and set against HSE06's band edges", "program": "VASP 6.6.1, with our DFT code for the band edges and the permittivity, and pydefect 0.10.1 for the correction", "known_error": "This sort of defect wasn't checked systematically, but donors' levels deeper than 0.1 eV were 0.4 eV from measured ones on average, and anion vacancies' 0.6 eV; formation energies were 0.5 eV off for Schottky and Frenkel pairs, nearly all in halides, and a like calculation of neutral oxygen vacancies was 0.8 eV off."}, "notes": ["O₂ is taken as no richer than at 1000 K and 1 bar, and all else is at 0 K.", "An electron that might trap itself beside it wasn't sought. Only the nearest neighbours are listed, so longer bonds may be left out.", "The remaining notes are on the crystal's structure and ground state.", "The gap in r²SCAN is typically 20 to 30% too narrow, by our tests."], "caution": "Some of these results are doubtful; see the notes after them.", "structure": {"cell": {"a": 6.727, "b": 11.829, "c": 6.696, "beta": 108.6}, "sites": [["Ga", "4a", 0, 0.085, 0], ["Ga", "4a", 0.032, 0.2514, 0.5036], ["Se", "4a", 0.1342, 0.4146, 0.3631], ["Se", "4a", 0.145, 0.2565, 0.8898], ["Se", "4a", 0.1617, 0.0782, 0.3849]], "relaxed_in": "r²SCAN", "starting_structure": "a measured one from the Crystallography Open Database"}, "values": {"host_band_gap_eV": 2.11, "stable_charges": [0], "transition_levels": [], "formation_energy_with_fermi_level_at_valence_band_top_eV": {"0": 0.72, "-1": 3.38, "-2": 5.17}, "formation_energy_with_fermi_level_in_mid_gap_eV": 0.72, "growth_for_these_energies": {"favours_the_defect": "most", "chemical_potentials_from_elements_at_0_K_eV": {"O": -3.04, "Se": -0.73}, "in_equilibrium_with": ["solid Ga₂O₃ from the Materials Project"]}}, "ground_state": {"method": "r²SCAN", "program": "our DFT code", "energy_above_hull_meV_per_atom": 0, "magnetic_order": "none"}, "notes_on_the_results": {"notes": ["Charges from +2 to −2 were calculated, in a supercell of 50 atoms whose images lie 10.9 Å apart. There, at one mean-value k-point, away from Γ, VASP relaxed 19 defect structures with PBEsol, and then, with r²SCAN, the best at each charge that the defect held. A relaxation stops, often at its first step in the second functional, once it is predicted to gain under 4 meV more in the first or 8 meV in the second, and that gain is counted. One that runs out of steps may have up to 50 meV left. The size correction (after Kumagai and Oba) uses a static permittivity of 9.5 to 12.0 by axis. Of three sites it is on the one that is lowest at a charge of 0, by 0.16 and 0.23 eV in PBEsol. Its other charges were started only there, and on another site its levels may differ.", "Aligned by the mean electrostatic potential, HSE06's valence-band top lies 0.29 eV below r²SCAN's, and its conduction-band bottom 0.22 eV above r²SCAN's, whose gap is 1.60 eV with the supercell's settings. Unless it is said below, a deep level stays put while those edges move, so its depth changes by that edge's shift.", "The defect is neutral at every Fermi level, with no level in the gap. No negative state was found to be stable in the gap (though the crossing (0/−2) lies only 0.11 eV inside the conduction band).", "At a charge of 0, it has 2 Ga at 1.81 Å, where Se had 2 Ga at 2.34 Å, and lies 0.7 Å off the site.", "At a charge of −2 it or the atoms near it can rearrange, but the best such structure that was found misses being stable by 0.23 eV where it comes nearest: it has 2 Ga at 1.77 to 1.87 Å, where Se had 2 Ga at 2.34 Å, and lies 0.7 Å off the site, and one Ga atom has moved 1.8 Å off its site.", "With the Fermi level at the valence-band top, the formation energy is 2.76 eV at a charge of +2. By these runs that charge is never stable, and in a larger cell the defect may not keep it.", "The remaining notes are on the crystal's structure and ground state.", "Only estimates put some other structures of this formula higher, so one may still be lower. They rest partly on a stored DFT result in VASP's r²SCAN, shifted by a fit to the scale of our DFT code's r²SCAN, and partly on a structure that a learned potential relaxed, and DFT didn't."]}, "run_times": {"this_property": ["Our DFT code, r²SCAN single point (10 atoms, 36 k-points): 5 s on 4 vCPUs (AMD EPYC 9R05).", "Our DFT code, HSE06 single point with band energies (10 atoms, 36 k-points, bands at 1 k-point): 69 s on 16 vCPUs (AMD EPYC).", "Our DFT code, r²SCAN single point with band energies (10 atoms, 80 k-points, bands at 4 k-points): 47 s on 4 vCPUs (Intel Xeon).", "Our DFT code, r²SCAN DFPT Γ-point phonons, permittivity and Born charges with their ground state (10 atoms, 4×4×4 k-mesh, 6×6×6 k-mesh for the density and further k-points of its own for the field's response): 2.1 min on 16 vCPUs (AMD EPYC).", "pydefect, finite-size charge corrections, 19 runs: 2 to 4 s each on 4 vCPUs (AMD EPYC), summing to 48 s.", "Its runs, timed or not, include those on the perfect crystal, and any on an element, but not those behind its hull of competing phases."]}}